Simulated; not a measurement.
{"formula": "Sr2Pd4CuGa3", "space_group": "P-4m2", "property": "Bader charges", "method": {"name": "r²SCAN, with Bader's analysis of the density", "program": "our DFT code", "known_error": "In our tests on over 100 crystals, our DFT code's and VASP's mean charges of an element differed by 0.01 e in the median, and by about 0.3 e at most, in perchlorates, where our DFT code's match a calculation with all the electrons."}, "notes": ["Sites are numbered by element in the order of the structure's list, and are given only where an element's atoms differ by 0.05 e or more.", "A Bader charge is not an oxidation state: in a salt it's usually smaller, and in an alloy it also counts how the atoms share the space.", "Our own script averages the atoms' charges, and gives any maximum of the density on a bond between two like atoms of a non-metal or metalloid to those atoms.", "Electrons between the atoms, as in an electride, count as an atom's unless the density has a maximum there."], "values": {"mean_charges_e": {"Sr": 1.42, "Pd": -0.84, "Cu": -0.07, "Ga": 0.2}, "charges_of_unlike_sites_e": {"Pd1": -0.74, "Pd2": -0.74, "Pd3": -0.94}, "mean_basin_volumes_Å3": {"Sr": 18.3, "Pd": 23.0, "Cu": 16.0, "Ga": 17.0}}, "structure": {"cell": {"a": 4.391, "c": 10.143}, "sites": [["Sr", "2g", 0, 0.5, 0.2537], ["Pd", "1a", 0, 0, 0], ["Pd", "1b", 0.5, 0.5, 0], ["Pd", "2g", 0, 0.5, 0.6288], ["Cu", "1c", 0.5, 0.5, 0.5], ["Ga", "1d", 0, 0, 0.5], ["Ga", "2g", 0, 0.5, 0.8766]], "relaxed_in": "r²SCAN", "starting_structure": "a calculated one from the Alexandria database"}, "ground_state": {"method": "r²SCAN", "program": "our DFT code", "energy_above_hull_meV_per_atom": 46, "magnetic_order": "none"}, "run_times": {"this_property": ["Our DFT code, r²SCAN single point with Bader charges (10 atoms, 432 k-points): 49 s on 4 vCPUs (AMD EPYC)."]}}